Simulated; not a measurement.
{"formula": "Na2MnI2Br2", "space_group": "Cmmm", "property": "magnetic ground state among collinear orders", "method": {"name": "r²SCAN+U+rVV10 (U = 1.7 eV on Mn)", "program": "dft", "known_error": "On oxides and halides with a U in our tests, it told rightly whether a magnet has a net moment or is an antiferromagnet in 158 of 184, missed measured ordered moments by 0.3 μB on average, and gave an order to 10 of 11 that really have none. Its competing phases and elements may have used any of our builds. Put on one zero, their energies agreed within 0.13 meV per atom in nine of ten, but about one magnetic run in fifty ended in another state."}, "notes": ["The moments are spins alone, and a site's is that within a sphere whose radius is about 0.4 of its atom's shortest bond.", "The values with spin–orbit coupling rest on a further run, with no atom moved and the spins started along c. All the others leave it out.", "In our tests on five chlorides and bromides, the gap in r²SCAN with a U was up to 1.5 eV too narrow."], "caution": "Some of these results are doubtful; see the notes after them.", "values": {"magnetic_order": "antiferromagnetic", "kind_of_order_is_decided_in_this_method": true, "net_moment_μB_per_formula_unit": 0.0, "site_moments_μB": {"Mn": [4.58, -4.58], "I": [0.04, -0.04]}, "with_spin_orbit": {"sizes_of_spin_moments_μB": {"Mn": 4.58}}, "without_it_on_the_same_k_points": {"sizes_of_spin_moments_μB": {"Mn": 4.58}}, "list_of_orders": [{"order": "the ground state's order (spins opposed in none of the Mn–Mn pairs at 4.13 Å and half at 7.50 Å)", "energy_meV_per_magnetic_atom": -1.1}, {"order": "spins opposed in none of the Mn–Mn pairs at 4.13 Å and all at 7.50 Å", "energy_meV_per_magnetic_atom": -0.6}, {"order": "parallel spins", "energy_meV_per_magnetic_atom": 0}, {"order": "spins opposed in all of the Mn–Mn pairs at 4.13 Å and half at 7.50 Å", "energy_meV_per_magnetic_atom": 1.3}]}, "structure": {"cell": {"a": 8.259, "b": 12.515, "c": 4.134}, "sites": [["Na", "4e", 0.25, 0.25, 0], ["Mn", "2c", 0.5, 0, 0.5], ["I", "4g", 0.2504, 0, 0], ["Br", "4j", 0, 0.2801, 0.5]], "relaxed_in": "r²SCAN+U+rVV10 (U = 1.7 eV on Mn)", "starting_structure": "a calculated one, made by putting other elements into a structure from the Materials Project or the Crystallography Open Database and relaxing it with the learned potential PET-OMat"}, "ground_state": {"method": "r²SCAN+U+rVV10", "program": "dft", "energy_above_hull_meV_per_atom": 14}, "notes_on_the_results": {"notes": ["By their coarse meshes of k-points, the list's energies can be several meV off.", "Spins are parallel out to 4.13 Å, and opposed in half of the Mn–Mn pairs at 7.50 Å and in half at 8.26 Å. The spins form alternating (110) layers, 6.9 Å apart.", "This is the lowest state found from six collinear starts. The list's distances and energies, per Mn, are from rougher runs with fewer k-points, on the structure relaxed from parallel spins. With the full k-points, and relaxed only where that promised a gain, this state lies 1.1 meV per Mn below parallel spins. Relaxing this order promised next to no gain, so its structure is the one to which the parallel start relaxed. The list leaves out further states, from +1.5 up."]}}